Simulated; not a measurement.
{"formula": "Ca3In2As4", "space_group": "Pnnm", "property": "point defect", "of": {"defect": "Sn on In's site"}, "method": {"name": "DD-RSH-CAM supercell at one k-point, with the atoms held where r²SCAN+rVV10 left them after a search in PBEsol, and corrected for its size", "program": "VASP 6.6.1, with our DFT code for the band gap and the permittivities, and pydefect 0.10.1 for the correction", "known_error": "Seventeen donors' levels were 0.19 eV from measured ones on average, but the six deeper than 0.1 eV were 0.4 off and the worst 1.7."}, "notes": ["Charges from +1 to −1 were calculated, in a supercell of 72 atoms whose images lie 10.9 Å apart. There, at one mean-value k-point, away from Γ, VASP relaxed eleven defect structures with PBEsol, and then, with r²SCAN+rVV10, the best at each charge that the defect held. A relaxation stops, often at its first step in the second functional, once it is predicted to gain under 4 meV more in the first or 8 meV in the second, and that gain is counted. One that runs out of steps may have up to 50 meV left. The size correction (after Kumagai and Oba) uses a static permittivity of 16 to 24 by axis.", "Only the nearest neighbours are listed, so longer bonds may be left out.", "A shallow level's depth isn't the hybrid's own, since the model takes its mass and permittivity from the study in r²SCAN."], "caution": "The crystal's structure or ground state is in some doubt; see the notes after the results.", "structure": {"cell": {"a": 6.606, "b": 16.095, "c": 4.314}, "sites": [["Ca", "2a", 0, 0, 0], ["Ca", "4g", 0.2779, 0.1954, 0], ["In", "4g", 0.14, 0.4117, 0], ["As", "4g", 0.2289, 0.827, 0], ["As", "4g", 0.2576, 0.5708, 0]], "relaxed_in": "r²SCAN+rVV10", "starting_structure": "a calculated one from the Materials Project"}, "values": {"host_band_gap_eV": 0.95, "stable_charges": [1, 0], "transition_levels": [{"charges": "+1/0", "above_valence_band_eV": 0.95, "below_conduction_band_eV": 0.0, "kind": "shallow donor"}]}, "ground_state": {"method": "r²SCAN+rVV10", "program": "our DFT code", "energy_above_hull_meV_per_atom": 0, "magnetic_order": "none"}, "notes_on_the_results": {"notes": ["VASP then ran DD-RSH-CAM on three of the defect's structures and on the perfect cell, with the atoms held. Those are the states that were stable in r²SCAN or might become so, and the hybrid hasn't tested any other charge. The valence-band top is the perfect cell's highest level, moved by r²SCAN's step from its k-point to the true top, and the gap of 0.9 eV is DD-RSH-CAM's by our DFT code. DD-RSH-CAM's share of exact exchange falls from 100% at short range to 10% at long range, which is the inverse of the crystal's electronic permittivity, and is half way between at 0.4 Å.", "As the Fermi level rises through the gap, the defect's charge goes from +1 to 0. (+1/0) is shallow: no deeper state of its electron was found, and a hydrogen-like model with a calculated band mass of 0.14 free-electron masses binds it by under 0.01 eV. No negative state was found to be stable in the gap (though the crossing (+1/−1) lies only 0.11 eV inside the conduction band).", "Counting from the valence-band top, the study from r²SCAN+rVV10's energies, in HSE06's gap of 0.9 eV, has (+1/0) at 0.86 eV. That puts (+1/0) 0.02 eV below HSE06's conduction-band bottom.", "At a charge of +1, it has 4 As at 2.59 to 2.66 Å, where In had 4 As at 2.64 to 2.69 Å.", "The remaining notes are on the crystal's structure and ground state.", "Learned potentials relaxed some other structures of this formula and put them higher, and DFT didn't calculate them, so one may still be lower.", "At its size, the gap in r²SCAN+rVV10 is typically 20 to 40% too narrow, by our tests, and can be under half the real one."]}, "run_times": {"this_property": ["Our DFT code, r²SCAN DFPT permittivity and Born charges with their ground state (18 atoms, 84 k-points, further k-points of its own for the field's response): 2.5 min on 16 vCPUs (AMD EPYC).", "Our DFT code, RPA@r²SCAN dielectric matrix at one q-point with its ground state (18 atoms, 2 k-points, 1,913 empty bands, 150 eV screening cutoff): 2.8 min on 16 vCPUs (Intel Xeon).", "Our DFT code, DD-RSH-CAM single point (18 atoms, 32 k-points): 2.8 min on 32 vCPUs (Intel Xeon).", "Our DFT code, DD-RSH-CAM's screened stand-in single point with band energies (18 atoms, 32 k-points, bands at 1 k-point): 2.5 min on 32 vCPUs (Intel Xeon).", "Our DFT code, r²SCAN single point, 2 runs (18 atoms): 15 s (24 k-points) and 22 s (84 k-points) on 4 vCPUs (AMD EPYC).", "Our DFT code, r²SCAN single point with band energies (18 atoms, 48 k-points, bands at 90 k-points): 24 s on 16 vCPUs (AMD EPYC).", "Our DFT code, r²SCAN single point with band energies (18 atoms, 48 k-points, bands at 4 k-points): 20 s on 4 vCPUs (AMD EPYC).", "Our DFT code, HSE06 single point with band energies (18 atoms, 32 k-points, bands at 1 k-point): 1.9 min on 32 vCPUs (Intel Xeon).", "Our DFT code, r²SCAN single point with band energies (18 atoms, 64 k-points, bands at 4 k-points): 21 s on 4 vCPUs (AMD EPYC).", "Our DFT code, r²SCAN DFPT Γ-point phonons, permittivity and Born charges with their ground state (18 atoms, 84 k-points, further k-points of its own for the field's response): 8.8 min on 16 vCPUs (Intel Xeon).", "pydefect, finite-size charge corrections, 12 runs: 2 to 3 s each on 4 vCPUs, summing to 30 s.", "Its runs, timed or not, include those on the perfect crystal, and the semilocal search for the defect's structures."]}}